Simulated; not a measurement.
{"formula": "Te2O5", "space_group": "P2_1", "property": "vacancy", "of": {"defect": "Te vacancy", "site": ["Te", "2a", 0.1378, 0, 0.3785], "charge": 0}, "method": {"name": "r²SCAN supercell, relaxed in a fixed cell", "program": "dft", "known_error": "In 25 pure metals the vacancy's energy was 0.3 eV from the measured one on average and up to 1.1 eV off, and five vacancies other than O's in compounds with a gap were 0.2 to 1.1 eV too low; no alloy or metallic compound was checked, and of magnetic compounds only two oxides, whose O vacancies were 0.3 and 0.9 eV too high."}, "notes": ["It is in a supercell of 84 atoms that repeats every 10.7 Å.", "In the compound the chemical potential of Te is at most its element's, and wherever it is lower, the vacancy costs less by as much.", "Only the neutral defect was calculated, though in a crystal with a gap a charged one may cost less.", "An element's sites are numbered in the order in which the structure lists them.", "The values leave out spin–orbit coupling.", "The remaining notes are on the crystal's structure and ground state.", "The gap in r²SCAN is typically 20 to 30% too narrow, by our tests."], "structure": {"cell": {"a": 5.411, "b": 4.73, "c": 8.029, "beta": 103.83}, "sites": [["Te", "2a", 0.1378, 0, 0.3785], ["Te", "2a", 0.2562, 0.3866, 0.0106], ["O", "2a", 0.0336, 0.6477, 0.0966], ["O", "2a", 0.1223, 0.3467, 0.4885], ["O", "2a", 0.1676, 0.5798, 0.7932], ["O", "2a", 0.333, 0.2078, 0.2238], ["O", "2a", 0.4692, 0.1464, 0.9085]], "relaxed_in": "r²SCAN", "starting_structure": "a measured one from the Crystallography Open Database"}, "values": {"formation_energy_with_its_atom_put_in_its_element_eV": 6.61, "element_as": "trigonal Te (space group P3_121)", "change_of_net_moment_muB": 0.0}, "ground_state": {"method": "r²SCAN", "program": "dft", "energy_above_hull_meV_per_atom": 0, "magnetic_order": "none"}, "notes_on_the_results": {"notes": ["Of the sites that DFT relaxed, the cheapest is Te1. With no atom moved, it would take 11.92 eV in a run without spin, and perhaps far less with spin.", "Relaxing moves the nearest atoms: 4 O by 0.07 to 0.89 Å inwards. That counts only the distance from the site, and the whole move is up to 2.43 Å. The distances that shorten by 0.4 Å or more, to under 3.6 Å, are 2 O–O from 2.73 to 1.41 Å, 1 O–Te from 3.22 to 2.69 Å, 1 O–Te from 4.59 to 2.77 Å, 1 O–Te from 4.08 to 2.88 Å, 1 O–O from 2.75 to 2.34 Å, 1 O–O from 4.51 to 2.48 Å and 4 more, which may include new bonds.", "The crystal's gap in r²SCAN is 2.41 eV, and the vacancy leaves 2.0 electrons in it, about 0.4 eV above the valence band. Further filled levels lie up to about 0.2 eV above the valence band.", "A learned potential (PET-OMat) gave DFT its first guess. It also pushed the atoms around this vacancy to look for other minima, and the lowest that it reached in that way led DFT to the form that counts. Such a search can miss a still lower one. Six further starting structures for DFT, on one of the sites, had a new bond or two between the vacancy's anions. Those gave no clearly lower form. Also relaxed: Te1 from a starting structure with bonded anions, 0.02 eV higher (its largest move is O's 1.93 Å, its shortest new contact is O–O at 1.30 Å and its highest filled level lies about 0.4 eV above the valence band); Te1 from the undistorted crystal, 0.37 eV higher (its largest move is O's 1.41 Å, its shortest new contact is O–O at 1.40 Å and its highest filled level lies about 0.6 eV above the valence band); Te1 from a starting structure with bonded anions, 0.57 eV higher (its largest move is O's 1.62 Å, its shortest new contact is O–O at 1.26 Å and its highest filled level lies about 0.5 eV above the valence band); Te1 from a starting structure with bonded anions, 1.64 eV higher; Te1 from a starting structure with bonded anions, 1.86 eV higher. A further site was relaxed only with that potential, which puts Te2 higher, though it can misrank them."]}, "run_times": {"this_property": ["The learned potential PET-OMat, relaxations of a supercell with a vacancy (83 atoms, 2 defect positions): 3.8 min on 16 vCPUs (Intel Xeon).", "r²SCAN relaxation in a fixed cell, 10 runs (8 k-points): from 60 s (84 atoms, 8 steps) to 7.6 min (83 atoms, spin-polarised, 18 steps) on 16 vCPUs (AMD EPYC), summing to 23 min.", "r²SCAN single point, 19 runs (83 atoms): from 31 s (8 k-points) to 86 s (8 k-points, spin-polarised) on 16 vCPUs (AMD EPYC), summing to 18 min.", "r²SCAN single point, 2 runs (14 atoms): 17 s (48 k-points) and 29 s (108 k-points) on 4 vCPUs (AMD EPYC).", "Together these used 12 vCPU-hours.", "Its runs, timed or not, include those on the perfect crystal, but not any shared ones behind its element's energy."]}}